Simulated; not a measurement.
{"formula": "CsPd2S3", "space_group": "R-3m", "property": "refractive index and optical absorption", "method": {"name": "r²SCAN+rVV10 by independent particles, moved to HSE06's gap, without excitons, local fields, phonons or spin–orbit coupling", "program": "dft", "known_error": "In our tests on 54 crystals with direct gaps over 1.2 eV, it missed the refractive index measured below the gap by 3% on average, while Abbe numbers were about a quarter too high, and absorption near the edge was often only half the measured."}, "notes": ["The onsets share the error of HSE06's gap. In our tests on nine compounds of Pd, Pt or Ir without moments, none an oxide, fluoride or chloride, HSE06 missed the measured gap by 0.3 eV on average, either way.", "Coordinates of k are in the reciprocal axes of the conventional cell.", "The remaining notes are on the crystal's structure and ground state.", "The gap in r²SCAN+rVV10 is typically 20 to 30% too narrow, by our tests."], "structure": {"cell": {"a": 6.98, "c": 21.165}, "sites": [["Cs", "6c", 0, 0, 0.1951], ["Pd", "3a", 0, 0, 0], ["Pd", "9e", 0.5, 0, 0], ["S", "18h", 0.1631, 0.8369, 0.6087]], "relaxed_in": "r²SCAN+rVV10", "starting_structure": "a calculated one from the Alexandria database"}, "values": {"refractive_index_at_long_wavelengths": 2.87, "electronic_permittivity": 8.21, "refractive_index_at_589_nm": 4.04, "refractive_index_at_589_nm_by_polarisation": {"across c": 4.53, "along c": 2.83}, "birefringence_at_long_wavelengths": 0.597, "birefringence_at_589_nm": 1.704, "abbe_number": null, "onset_of_direct_absorption_at_1_per_μm_eV": 1.84, "onset_above_band_gap_eV": 0.04, "onset_of_direct_absorption_at_10_per_μm_eV": 2.04, "direct_absorption_at_589_nm_per_μm": 19, "efficiency_of_an_ideal_solar_cell_0.5_μm_thick_by_direct_absorption_percent": 25.5}, "ground_state": {"method": "r²SCAN+rVV10", "program": "dft", "energy_above_hull_meV_per_atom": 6, "magnetic_order": "none"}, "notes_on_the_results": {"notes": ["Every transition is moved up by 0.64 eV, which makes the least direct gap 1.81 eV, as in HSE06. That is also its band gap, to within 0.02 eV.", "The transition across r²SCAN+rVV10's least direct gap, at the zone-boundary point k = (0, 0.5, 1), is weak: its Kane energy 2|p|²/m is 0.24 eV, as a mean over polarisations (0.36 across c and 0.00 along c). The first transition at that point whose mean Kane energy is 1 eV or more lies 0.26 eV higher.", "The polarisations' onsets lie close together: their spread, from where one reaches 1 per μm to where all do, is 0.03 eV.", "Up to 9 eV, the mean ε₂, smoothed by 0.1 eV, has peaks of 8.6 at 2.2 eV, 12 at 3.0 eV, 4.2 at 5.2 eV and 5.9 at 6.2 eV.", "Light of 589 nm lies above the direct gap, so the index there is the real part of a complex one, which we haven't tested and which can change fast with the wavelength. The mean index doesn't rise from 656 nm to 486, where it is 3.68 and 3.26, so it has no Abbe number.", "Sunlight (AM1.5G) offers 19.7 mA/cm² above the band gap of 1.80 eV, of which a film 500 nm thick on a mirror, with no reflection at its front, absorbs 18.5. With only the radiative loss of a perfect absorber with that gap, a film's efficiency would be 25.5%."]}, "run_times": {"this_property": ["HSE06 single point (12 atoms, 4×4×4 k-mesh): 27 s on 16 vCPUs (Intel Xeon).", "r²SCAN+rVV10 single point with independent-particle optics (12 atoms, 4×4×4 k-mesh, 138 bands, k·p interpolation between the k-points): 89 s on 4 vCPUs (Intel Xeon).", "r²SCAN+rVV10 single point with independent-particle optics (12 atoms, 4×4×4 k-mesh, 1 k-point for the optics, 39 empty bands): 58 s on 4 vCPUs (Intel Xeon).", "Together these used 17 vCPU-minutes."]}}